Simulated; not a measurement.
{"formula": "TiFe4Pt", "space_group": "F-43m", "property": "Bader charges", "method": {"name": "r²SCAN, with Bader's analysis of the density", "program": "our DFT code", "known_error": "In our tests on over 100 crystals, our DFT code's and VASP's mean charges of an element differed by 0.01 e in the median, and by about 0.3 e at most, in perchlorates, where our DFT code's match a calculation with all the electrons."}, "notes": ["A Bader charge is not an oxidation state: in a salt it's usually smaller, and in an alloy it also counts how the atoms share the space.", "Our own script averages the atoms' charges, and gives any maximum of the density on a bond between two like atoms of a non-metal or metalloid to those atoms.", "Electrons between the atoms, as in an electride, count as an atom's unless the density has a maximum there.", "The values leave out spin–orbit coupling.", "The remaining notes are on the crystal's structure and ground state.", "r²SCAN puts the magnetic metals Cr, Fe and Co too low in energy beside many of their compounds, so one that has been made can seem unstable, most of all where that element is among its competing phases.", "r²SCAN can give a metal moments that are too large, or that the real one lacks, and can choose the wrong order."], "values": {"mean_charges_e": {"Ti": 1.46, "Fe": -0.06, "Pt": -1.23}, "mean_basin_volumes_Å3": {"Ti": 10.0, "Fe": 11.9, "Pt": 20.6}}, "structure": {"cell": {"a": 6.784}, "sites": [["Ti", "4a", 0, 0, 0], ["Fe", "16e", 0.6253, 0.6253, 0.6253], ["Pt", "4c", 0.25, 0.25, 0.25]], "relaxed_in": "r²SCAN", "starting_structure": "a calculated one from the Alexandria database"}, "ground_state": {"method": "r²SCAN", "program": "our DFT code", "energy_above_hull_meV_per_atom": 84, "magnetic_order": "ferrimagnetic"}, "run_times": {"this_property": ["Our DFT code, r²SCAN single point with Bader charges (6 atoms, 11×11×11 k-mesh, spin-polarised): 48 s on 4 vCPUs (AMD EPYC)."]}}